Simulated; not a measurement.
{"material": "amorphous Al₀.₅Ti₀.₅O₁.₀₇N₀.₄₆ on Ge₇Sn", "family": "amorphous insulators on silicon, germanium and other cubic channels", "design": {"channel": "Ge7Sn", "host": "Al", "guest": "Ti", "share": 0.5, "nitrogen": 0.3}, "what": "one periodic stack of amorphous Al₀.₅Ti₀.₅O₁.₀₇N₀.₄₆ and Ge₇Sn(001), with two interfaces", "formula": "Al30Sn12Ti30Ge76N32O73", "method": "A stack is periodic, with two abrupt interfaces on Ge₇Sn(001), and has no native oxide, interlayer, hydrogen or fixed charge. The insulator has just enough extra anions to take the electrons of the faces' cut bonds. The channel is an unstrained, ordered cell of eight atoms, and not a random alloy. The insulator was melted and quenched between the faces by the learned potential PET-MAD, with every mass set to 25 u, under restraints that keep the channel whole, its back bonds free of anions, the anions apart and the film unpolarised. Then r²SCAN relaxed it for up to about eight steps at one k-point, with the channel's inner planes held, and lined up the two sides by the potentials at their atoms. The insulator's edges are medians over 6 cells of the glass alone, which PET-MAD quenched and r²SCAN relaxed. They are from PBE0 with 1/ε∞ of exact exchange, in one snapshot of PET-MAD's zero-point and 300 K vibrations. The channel's edges are HSE06's at r²SCAN's lattice, with the valence edge raised as spin–orbit coupling raises r²SCAN's. The code is our DFT code, but for the channel's lattice and spin–orbit shift and the glass's ε∞, which are VASP's.", "check_against_measurements": {"summary": "This method failed its check, against internal photoemission from one group on 12 channels and photoemission from seven groups on silicon. Between channels, a change in the insulator's conduction edge over the channel's valence edge was 0.68 eV off (root mean square), where 0.5 was allowed and predicting no change gives 0.70. A change of insulator was 0.69 eV off for electrons, against 0.64, and 0.87 for holes, against 0.92. Without silica, both were about twice as far off as predicting no change. Against internal photoemission, the conduction edges of insulators other than silica lay 0.5 eV too low on silicon, on average, and 0.5 eV too high on germanium. Barriers for holes were 0.7 eV too high on average, and Al₂O₃'s and HfO₂'s on silicon 0.9 to 2.3 eV too high. Nine of the alloy channels weren't compared, SiGe among them. The channel's gap, which the barrier for electrons subtracts, is unchecked, as are the density, the permittivity and the bonds.", "properties": {}}, "caveats": ["The potential feels no long-range field, and it sets where the ions near the interface end up, and so the interface's dipole. Melting eight pairs again in r²SCAN moved their mean barriers by up to 0.7 eV, and the standard errors leave that out.", "A stack has a gap if r²SCAN gives it over 0.3 eV at its one k-point. The others are averaged in, and the mean is unsound if they are the majority.", "By our own rule, a cell is partly crystallised if its cations' strongest Bragg peak is over half a perfect crystal's. Glassy ones have 0.15 to 0.4 of it, and some lie between.", "The hybrid's gaps of these glasses can miss those of real films by about 2 eV either way. Silica's is 9.9 eV against a measured 8.9 (Afanas'ev and Stesmans, 2000)."], "caution": "Some of these results are doubtful; see the notes after them.", "against_photoemission": "This very pair wasn't compared. In the check's Al₂O₃ on Ge₇Sn, the insulator's conduction edge over the channel's valence edge is within 0.1 eV of one group's measured value, and the barrier for holes is 0.97 eV above what follows from that group's gap of the insulator. Nitrogen moves the valence edge, and this design may miss by another amount.", "this_stack": {"electron_barrier_ev": null, "hole_barrier_ev": null, "r2scan_gap_at_one_k_point_ev": 0.15}, "mean_of_all_stacks": {"electron_barrier_ev": null, "hole_barrier_ev": null, "percent_with_a_gap": 40.0}, "partly_crystallised": false, "strongest_bragg_peak_of_the_cations": 0.193, "mean_atom_of_the_channel_faces": {"bonds_to_insulator_anions": 1.875, "bonds_to_insulator_cations": 0.312, "bonds_along_the_face": 0.125, "share_with_under_four_bonds": 0.0}, "largest_force_left_ev_angstrom": 0.158, "quench_ps": 14.1, "structure_from_learned_potential": {"lattice_angstrom": [[11.592, 0.0, 0.0], [0.0, 11.592, 0.0], [0.0, 0.0, 32.052]], "sites_fractional": [["Ge", 0.0106, 0.9849, 0.4533], ["Ge", 0.2862, 0.3057, 0.4665], ["Ge", 0.002, 0.4874, 0.4523], ["Ge", 0.2836, 0.7738, 0.4487], ["Ge", 0.4732, 0.9883, 0.4627], ["Ge", 0.768, 0.259, 0.4492], ["Ge", 0.5074, 0.4846, 0.4579], ["Ge", 0.7763, 0.816, 0.4589], ["Ge", 0.1456, 0.384, 0.4094], ["Sn", 0.3653, 0.1377, 0.4153], ["Ge", 0.1338, 0.8707, 0.4063], ["Sn", 0.394, 0.6202, 0.407], ["Ge", 0.6279, 0.3757, 0.4081], ["Sn", 0.8914, 0.1192, 0.4047], ["Ge", 0.6242, 0.8968, 0.4113], ["Sn", 0.869, 0.6403, 0.4155], ["Ge", 0.016, 0.2619, 0.3624], ["Ge", 0.248, 0.0026, 0.363], ["Ge", 0.0029, 0.7526, 0.3633], ["Ge", 0.2538, 0.5036, 0.3607], ["Ge", 0.5025, 0.2531, 0.3641], ["Ge", 0.7473, 0.0008, 0.361], ["Ge", 0.5148, 0.7618, 0.3629], ["Ge", 0.75, 0.5028, 0.3641], ["Ge", 0.125, 0.125, 0.3179], ["Ge", 0.375, 0.375, 0.3179], ["Ge", 0.125, 0.625, 0.3179], ["Ge", 0.375, 0.875, 0.3179], ["Ge", 0.625, 0.125, 0.3179], ["Ge", 0.875, 0.375, 0.3179], ["Ge", 0.625, 0.625, 0.3179], ["Ge", 0.875, 0.875, 0.3179], ["Ge", 0.0041, 0.9959, 0.2742], ["Ge", 0.2459, 0.2541, 0.2742], ["Ge", 0.0041, 0.4959, 0.2742], ["Ge", 0.2459, 0.7541, 0.2742], ["Ge", 0.5041, 0.9959, 0.2742], ["Ge", 0.7459, 0.2541, 0.2742], ["Ge", 0.5041, 0.4959, 0.2742], ["Ge", 0.7459, 0.7541, 0.2742], ["Ge", 0.125, 0.375, 0.2275], ["Sn", 0.375, 0.125, 0.2275], ["Ge", 0.125, 0.875, 0.2275], ["Sn", 0.375, 0.625, 0.2275], ["Ge", 0.625, 0.375, 0.2275], ["Sn", 0.875, 0.125, 0.2275], ["Ge", 0.625, 0.875, 0.2275], ["Sn", 0.875, 0.625, 0.2275], ["Ge", 0.0041, 0.2541, 0.1808], ["Ge", 0.2459, 0.9959, 0.1808], ["Ge", 0.0041, 0.7541, 0.1808], ["Ge", 0.2459, 0.4959, 0.1808], ["Ge", 0.5041, 0.2541, 0.1808], ["Ge", 0.7459, 0.9959, 0.1808], ["Ge", 0.5041, 0.7541, 0.1808], ["Ge", 0.7459, 0.4959, 0.1808], ["Ge", 0.125, 0.125, 0.1371], ["Ge", 0.375, 0.375, 0.1371], ["Ge", 0.125, 0.625, 0.1371], ["Ge", 0.375, 0.875, 0.1371], ["Ge", 0.625, 0.125, 0.1371], ["Ge", 0.875, 0.375, 0.1371], ["Ge", 0.625, 0.625, 0.1371], ["Ge", 0.875, 0.875, 0.1371], ["Ge", 0.0044, 0.9887, 0.0934], ["Ge", 0.2588, 0.248, 0.0915], ["Ge", 0.0027, 0.4932, 0.0929], ["Ge", 0.2498, 0.7522, 0.094], ["Ge", 0.5094, 0.9955, 0.0898], ["Ge", 0.7432, 0.2575, 0.0923], ["Ge", 0.5022, 0.4924, 0.0928], ["Ge", 0.7545, 0.7532, 0.0901], ["Ge", 0.1363, 0.3769, 0.0499], ["Sn", 0.3903, 0.1278, 0.0374], ["Ge", 0.1229, 0.8615, 0.0469], ["Sn", 0.3805, 0.6287, 0.0457], ["Ge", 0.6084, 0.3633, 0.044], ["Sn", 0.8807, 0.1281, 0.0491], ["Ge", 0.6477, 0.8893, 0.0431], ["Sn", 0.8708, 0.6068, 0.0405], ["Ge", 0.04, 0.2315, 0.0059], ["Ge", 0.222, 0.007, 0.0007], ["Ge", 0.0556, 0.6882, 0.0017], ["Ge", 0.2188, 0.5237, 0.0016], ["Ge", 0.5303, 0.236, 0.9801], ["Ge", 0.7488, 0.0523, 0.9893], ["Ge", 0.5337, 0.7486, 0.0032], ["Ge", 0.697, 0.507, 0.9965], ["N", 0.6583, 0.2939, 0.7938], ["O", 0.9357, 0.5103, 0.7127], ["O", 0.9268, 0.6837, 0.5486], ["Al", 0.6519, 0.5679, 0.5415], ["O", 0.2293, 0.719, 0.4954], ["Al", 0.3041, 0.6167, 0.5759], ["O", 0.1555, 0.5101, 0.8604], ["Ti", 0.0446, 0.2419, 0.6244], ["O", 0.4525, 0.8284, 0.968], ["Al", 0.0895, 0.6088, 0.8207], ["Ti", 0.691, 0.8469, 0.5601], ["O", 0.1058, 0.1517, 0.6705], ["O", 0.5466, 0.0114, 0.6936], ["Al", 0.4235, 0.0901, 0.712], ["O", 0.8853, 0.3706, 0.4575], ["Al", 0.101, 0.0016, 0.6795], ["O", 0.0125, 0.8579, 0.7937], ["N", 0.7879, 0.4988, 0.619], ["O", 0.6935, 0.8103, 0.5055], ["O", 0.1354, 0.126, 0.5765], ["O", 0.9559, 0.321, 0.6565], ["Ti", 0.7287, 0.9587, 0.7931], ["O", 0.5344, 0.0991, 0.6153], ["O", 0.3895, 0.0665, 0.8914], ["O", 0.9285, 0.6286, 0.7865], ["O", 0.9277, 0.125, 0.6078], ["N", 0.3678, 0.1945, 0.6708], ["O", 0.233, 0.9215, 0.9537], ["N", 0.0264, 0.4724, 0.5083], ["Al", 0.4642, 0.6823, 0.8679], ["Ti", 0.3064, 0.6554, 0.7841], ["O", 0.6188, 0.2657, 0.6775], ["O", 0.0571, 0.3053, 0.8792], ["O", 0.833, 0.0366, 0.9434], ["O", 0.4908, 0.209, 0.7418], ["Al", 0.3753, 0.4287, 0.9194], ["Al", 0.3531, 0.8357, 0.9287], ["N", 0.4162, 0.3805, 0.4869], ["O", 0.3062, 0.7753, 0.7494], ["O", 0.0122, 0.7482, 0.7107], ["Ti", 0.5842, 0.5887, 0.716], ["N", 0.7366, 0.0549, 0.651], ["N", 0.9479, 0.659, 0.6281], ["Ti", 0.756, 0.6443, 0.6366], ["N", 0.7485, 0.8017, 0.8248], ["O", 0.8072, 0.2732, 0.898], ["Ti", 0.136, 0.4552, 0.5489], ["O", 0.7699, 0.6604, 0.7024], ["N", 0.0035, 0.7054, 0.8574], ["Ti", 0.318, 0.5196, 0.6864], ["N", 0.2757, 0.1469, 0.7465], ["N", 0.4161, 0.4109, 0.6489], ["N", 0.3675, 0.8833, 0.4779], ["Ti", 0.6258, 0.7126, 0.7933], ["Ti", 0.727, 0.0815, 0.9004], ["O", 0.1045, 0.9183, 0.8822], ["Ti", 0.6618, 0.3456, 0.9026], ["Al", 0.9794, 0.8813, 0.7379], ["O", 0.2203, 0.3252, 0.8052], ["Ti", 0.9446, 0.3545, 0.9126], ["Al", 0.9069, 0.7577, 0.8157], ["Ti", 0.6869, 0.2381, 0.7392], ["O", 0.2336, 0.7297, 0.9217], ["O", 0.765, 0.2403, 0.5046], ["O", 0.6992, 0.0954, 0.7599], ["Al", 0.7331, 0.8122, 0.71], ["O", 0.5615, 0.9833, 0.8119], ["N", 0.6232, 0.6409, 0.9785], ["O", 0.265, 0.4514, 0.9571], ["O", 0.48, 0.6651, 0.8111], ["Al", 0.7119, 0.3935, 0.5833], ["O", 0.0857, 0.0583, 0.4928], ["Al", 0.2497, 0.9856, 0.7588], ["Al", 0.6562, 0.1804, 0.6344], ["O", 0.361, 0.9536, 0.7218], ["Ti", 0.4362, 0.8024, 0.7123], ["Ti", 0.8217, 0.1468, 0.5595], ["O", 0.1947, 0.949, 0.6413], ["O", 0.8949, 0.9034, 0.4768], ["N", 0.5634, 0.4534, 0.5719], ["Al", 0.2473, 0.6214, 0.8818], ["Ti", 0.3427, 0.2787, 0.622], ["O", 0.4069, 0.2466, 0.5698], ["Ti", 0.0248, 0.6242, 0.6808], ["N", 0.7926, 0.4718, 0.5406], ["O", 0.6076, 0.5771, 0.6581], ["O", 0.8002, 0.7079, 0.9129], ["Al", 0.5109, 0.5133, 0.6217], ["N", 0.2651, 0.9556, 0.8139], ["Ti", 0.6133, 0.1497, 0.8213], ["Ti", 0.2221, 0.2352, 0.7044], ["O", 0.7278, 0.8353, 0.6537], ["N", 0.5883, 0.7721, 0.7377], ["N", 0.7104, 0.4617, 0.9417], ["Ti", 0.4089, 0.9699, 0.8469], ["Al", 0.8856, 0.3633, 0.5138], ["O", 0.0871, 0.3281, 0.7304], ["Al", 0.6798, 0.6135, 0.9253], ["Al", 0.9497, 0.3572, 0.7093], ["Al", 0.9444, 0.6584, 0.9065], ["O", 0.5669, 0.4321, 0.7281], ["O", 0.1929, 0.3152, 0.6265], ["N", 0.6868, 0.5736, 0.7732], ["O", 0.3113, 0.4717, 0.5577], ["Al", 0.4347, 0.3823, 0.5448], ["O", 0.629, 0.4418, 0.8589], ["O", 0.0171, 0.7467, 0.9491], ["N", 0.4228, 0.6226, 0.7116], ["N", 0.4154, 0.8335, 0.8764], ["O", 0.1502, 0.6104, 0.574], ["O", 0.1757, 0.5753, 0.6721], ["O", 0.9576, 0.2369, 0.5364], ["Al", 0.1835, 0.4126, 0.7607], ["O", 0.3829, 0.7401, 0.5592], ["O", 0.1647, 0.8332, 0.5585], ["N", 0.3102, 0.3814, 0.7231], ["O", 0.9986, 0.9004, 0.5971], ["N", 0.175, 0.5612, 0.7728], ["O", 0.7611, 0.064, 0.8372], ["O", 0.8261, 0.298, 0.7301], ["O", 0.672, 0.9377, 0.8989], ["N", 0.3898, 0.5643, 0.8919], ["Ti", 0.5965, 0.4363, 0.8021], ["N", 0.5516, 0.9019, 0.5818], ["Al", 0.2968, 0.8336, 0.5283], ["O", 0.1247, 0.1174, 0.9842], ["Al", 0.435, 0.2103, 0.8855], ["O", 0.4797, 0.8164, 0.6548], ["Al", 0.7115, 0.8026, 0.881], ["N", 0.8191, 0.8872, 0.7488], ["O", 0.7844, 0.9864, 0.5684], ["Al", 0.0963, 0.175, 0.5263], ["O", 0.5889, 0.5709, 0.4922], ["O", 0.436, 0.1802, 0.8246], ["Ti", 0.8657, 0.9866, 0.6322], ["N", 0.2302, 0.7112, 0.832], ["N", 0.6576, 0.691, 0.5835], ["O", 0.9554, 0.9586, 0.6793], ["O", 0.0224, 0.4115, 0.586], ["O", 0.6084, 0.6874, 0.8844], ["O", 0.1912, 0.2918, 0.5124], ["N", 0.604, 0.1876, 0.8774], ["Ti", 0.9098, 0.5343, 0.5799], ["Ti", 0.4744, 0.3246, 0.6971], ["N", 0.6455, 0.1426, 0.9621], ["O", 0.4044, 0.6218, 0.6188], ["O", 0.1166, 0.9618, 0.7319], ["O", 0.9781, 0.3068, 0.9652], ["Al", 0.1247, 0.8366, 0.9257], ["Al", 0.8366, 0.5861, 0.7466], ["Ti", 0.5998, 0.9586, 0.6459], ["Ti", 0.1557, 0.9693, 0.5888], ["Ti", 0.0295, 0.7457, 0.5816], ["Al", 0.1856, 0.3583, 0.8589], ["O", 0.324, 0.9766, 0.561], ["O", 0.9494, 0.5108, 0.9157], ["O", 0.5222, 0.0531, 0.5111], ["O", 0.4424, 0.4038, 0.7978], ["Al", 0.4879, 0.7578, 0.6016], ["N", 0.492, 0.3179, 0.9332], ["Ti", 0.143, 0.859, 0.8327], ["N", 0.7275, 0.2404, 0.5889], ["Ti", 0.3675, 0.2667, 0.7848], ["Ti", 0.4674, 0.0409, 0.5646], ["O", 0.3171, 0.3187, 0.8839]]}, "structure_after_r2scan": {"lattice_angstrom": [[11.592, 0.0, 0.0], [0.0, 11.592, 0.0], [0.0, 0.0, 32.052]], "sites_fractional": [["Ge", 0.0027, 0.9769, 0.4525], ["Ge", 0.2799, 0.2932, 0.4673], ["Ge", 0.0041, 0.4748, 0.4584], ["Ge", 0.267, 0.7763, 0.4507], ["Ge", 0.4739, 0.9756, 0.4623], ["Ge", 0.7668, 0.2575, 0.4519], ["Ge", 0.4984, 0.4772, 0.4583], ["Ge", 0.7715, 0.8044, 0.4584], ["Ge", 0.1428, 0.379, 0.4105], ["Sn", 0.3688, 0.1311, 0.4155], ["Ge", 0.1283, 0.8716, 0.404], ["Sn", 0.3838, 0.621, 0.4102], ["Ge", 0.6251, 0.3722, 0.4089], ["Sn", 0.8863, 0.1194, 0.4057], ["Ge", 0.6238, 0.8875, 0.4103], ["Sn", 0.8747, 0.6292, 0.4174], ["Ge", 0.0142, 0.2595, 0.3631], ["Ge", 0.2481, 0.0024, 0.3628], ["Ge", 1.0, 0.7485, 0.363], ["Ge", 0.2511, 0.5009, 0.3618], ["Ge", 0.5016, 0.2506, 0.3639], ["Ge", 0.7451, 0.9981, 0.3614], ["Ge", 0.5089, 0.7564, 0.3637], ["Ge", 0.749, 0.4994, 0.3651], ["Ge", 0.125, 0.125, 0.3179], ["Ge", 0.375, 0.375, 0.3179], ["Ge", 0.125, 0.625, 0.3179], ["Ge", 0.375, 0.875, 0.3179], ["Ge", 0.625, 0.125, 0.3179], ["Ge", 0.875, 0.375, 0.3179], ["Ge", 0.625, 0.625, 0.3179], ["Ge", 0.875, 0.875, 0.3179], ["Ge", 0.0041, 0.9959, 0.2742], ["Ge", 0.2459, 0.2541, 0.2742], ["Ge", 0.0041, 0.4959, 0.2742], ["Ge", 0.2459, 0.7541, 0.2742], ["Ge", 0.5041, 0.9959, 0.2742], ["Ge", 0.7459, 0.2541, 0.2742], ["Ge", 0.5041, 0.4959, 0.2742], ["Ge", 0.7459, 0.7541, 0.2742], ["Ge", 0.125, 0.375, 0.2275], ["Sn", 0.375, 0.125, 0.2275], ["Ge", 0.125, 0.875, 0.2275], ["Sn", 0.375, 0.625, 0.2275], ["Ge", 0.625, 0.375, 0.2275], ["Sn", 0.875, 0.125, 0.2275], ["Ge", 0.625, 0.875, 0.2275], ["Sn", 0.875, 0.625, 0.2275], ["Ge", 0.0041, 0.2541, 0.1808], ["Ge", 0.2459, 0.9959, 0.1808], ["Ge", 0.0041, 0.7541, 0.1808], ["Ge", 0.2459, 0.4959, 0.1808], ["Ge", 0.5041, 0.2541, 0.1808], ["Ge", 0.7459, 0.9959, 0.1808], ["Ge", 0.5041, 0.7541, 0.1808], ["Ge", 0.7459, 0.4959, 0.1808], ["Ge", 0.125, 0.125, 0.1371], ["Ge", 0.375, 0.375, 0.1371], ["Ge", 0.125, 0.625, 0.1371], ["Ge", 0.375, 0.875, 0.1371], ["Ge", 0.625, 0.125, 0.1371], ["Ge", 0.875, 0.375, 0.1371], ["Ge", 0.625, 0.625, 0.1371], ["Ge", 0.875, 0.875, 0.1371], ["Ge", 0.9996, 0.9914, 0.0934], ["Ge", 0.2556, 0.2501, 0.0917], ["Ge", 0.9987, 0.4946, 0.0935], ["Ge", 0.2467, 0.7546, 0.0943], ["Ge", 0.5061, 0.9977, 0.0901], ["Ge", 0.7413, 0.2586, 0.0929], ["Ge", 0.4994, 0.4934, 0.093], ["Ge", 0.7507, 0.7549, 0.0902], ["Ge", 0.1308, 0.378, 0.0506], ["Sn", 0.3803, 0.1242, 0.0369], ["Ge", 0.1141, 0.8601, 0.0476], ["Sn", 0.3724, 0.626, 0.0464], ["Ge", 0.6031, 0.361, 0.0449], ["Sn", 0.8738, 0.1285, 0.0482], ["Ge", 0.6387, 0.8883, 0.0433], ["Sn", 0.862, 0.6056, 0.041], ["Ge", 0.0324, 0.2338, 0.0069], ["Ge", 0.2087, 0.0065, 0.0021], ["Ge", 0.0444, 0.6878, 0.0033], ["Ge", 0.2088, 0.526, 0.0028], ["Ge", 0.5191, 0.2349, 0.9817], ["Ge", 0.7353, 0.0477, 0.9918], ["Ge", 0.5223, 0.7467, 0.0054], ["Ge", 0.688, 0.5054, 0.9979], ["N", 0.6363, 0.2884, 0.7936], ["O", 0.9121, 0.502, 0.7147], ["O", 0.927, 0.6699, 0.5513], ["Al", 0.6425, 0.5594, 0.542], ["O", 0.2004, 0.7415, 0.4985], ["Al", 0.2798, 0.6277, 0.5766], ["O", 0.139, 0.5079, 0.863], ["Ti", 0.0169, 0.2361, 0.6219], ["O", 0.4394, 0.8245, 0.9696], ["Al", 0.0708, 0.6055, 0.8235], ["Ti", 0.6838, 0.8347, 0.5598], ["O", 0.0949, 0.1542, 0.669], ["O", 0.5225, 0.0146, 0.6908], ["Al", 0.3993, 0.0877, 0.7115], ["O", 0.8832, 0.3643, 0.4617], ["Al", 0.0837, 0.0046, 0.6807], ["O", 0.991, 0.8552, 0.7952], ["N", 0.769, 0.4908, 0.6214], ["O", 0.689, 0.7994, 0.505], ["O", 0.129, 0.0952, 0.578], ["O", 0.9386, 0.309, 0.659], ["Ti", 0.7103, 0.9564, 0.7934], ["O", 0.5212, 0.09, 0.6133], ["O", 0.3696, 0.0637, 0.8932], ["O", 0.9058, 0.6251, 0.7875], ["O", 0.913, 0.1117, 0.6092], ["N", 0.3414, 0.1928, 0.6701], ["O", 0.2191, 0.9199, 0.9552], ["N", 0.0289, 0.4499, 0.5135], ["Al", 0.4479, 0.6799, 0.8697], ["Ti", 0.2851, 0.6535, 0.7881], ["O", 0.5948, 0.2606, 0.676], ["O", 0.0379, 0.3041, 0.8799], ["O", 0.818, 0.0315, 0.9454], ["O", 0.4674, 0.2069, 0.7412], ["Al", 0.3598, 0.4261, 0.9206], ["Al", 0.3381, 0.833, 0.931], ["N", 0.4061, 0.3742, 0.4873], ["O", 0.2917, 0.767, 0.7503], ["O", 0.9928, 0.7446, 0.7132], ["Ti", 0.5642, 0.5817, 0.7162], ["N", 0.72, 0.0505, 0.6526], ["N", 0.9311, 0.6512, 0.6315], ["Ti", 0.7372, 0.6337, 0.6389], ["N", 0.7268, 0.7966, 0.8248], ["O", 0.7905, 0.2691, 0.8997], ["Ti", 0.1309, 0.4318, 0.5589], ["O", 0.7499, 0.6559, 0.7038], ["N", 0.9844, 0.7031, 0.8586], ["Ti", 0.2976, 0.5158, 0.6877], ["N", 0.2566, 0.1436, 0.7482], ["N", 0.3885, 0.4091, 0.6486], ["N", 0.3682, 0.8722, 0.478], ["Ti", 0.6053, 0.7088, 0.7938], ["Ti", 0.7096, 0.0799, 0.9038], ["O", 0.0838, 0.9162, 0.8846], ["Ti", 0.6464, 0.3445, 0.9039], ["Al", 0.9617, 0.8801, 0.7393], ["O", 0.2027, 0.3236, 0.8067], ["Ti", 0.927, 0.3529, 0.9141], ["Al", 0.8871, 0.7527, 0.8172], ["Ti", 0.6623, 0.2317, 0.7391], ["O", 0.2178, 0.7278, 0.9235], ["O", 0.7666, 0.2268, 0.5064], ["O", 0.6678, 0.0886, 0.7599], ["Al", 0.7159, 0.8082, 0.7109], ["O", 0.5391, 0.9822, 0.8148], ["N", 0.612, 0.6384, 0.9806], ["O", 0.2507, 0.4499, 0.9585], ["O", 0.4616, 0.6643, 0.8129], ["Al", 0.6967, 0.3863, 0.5847], ["O", 0.0803, 0.039, 0.4933], ["Al", 0.2308, 0.9826, 0.7606], ["Al", 0.6391, 0.1744, 0.6343], ["O", 0.3457, 0.9497, 0.7249], ["Ti", 0.4178, 0.7974, 0.7134], ["Ti", 0.8126, 0.1354, 0.5613], ["O", 0.1861, 0.9454, 0.6471], ["O", 0.8866, 0.8956, 0.4749], ["N", 0.5494, 0.4508, 0.5732], ["Al", 0.2307, 0.6187, 0.8842], ["Ti", 0.3194, 0.2767, 0.6204], ["O", 0.3963, 0.2514, 0.5718], ["Ti", 0.0039, 0.6178, 0.6847], ["N", 0.7816, 0.4604, 0.5422], ["O", 0.5869, 0.5738, 0.6577], ["O", 0.7833, 0.7078, 0.914], ["Al", 0.4869, 0.5101, 0.622], ["N", 0.2441, 0.9507, 0.8156], ["Ti", 0.5948, 0.1447, 0.8232], ["Ti", 0.2005, 0.2321, 0.7074], ["O", 0.7181, 0.8338, 0.6544], ["N", 0.5696, 0.7711, 0.7382], ["N", 0.6956, 0.4588, 0.9426], ["Ti", 0.3891, 0.966, 0.8493], ["Al", 0.8869, 0.3518, 0.519], ["O", 0.0663, 0.3245, 0.7329], ["Al", 0.6647, 0.6117, 0.927], ["Al", 0.9283, 0.3489, 0.7114], ["Al", 0.9272, 0.6574, 0.9081], ["O", 0.5466, 0.4262, 0.7262], ["O", 0.1681, 0.3133, 0.6071], ["N", 0.6637, 0.5674, 0.7737], ["O", 0.2975, 0.4763, 0.5572], ["Al", 0.4204, 0.3853, 0.5454], ["O", 0.6122, 0.4393, 0.8595], ["O", 0.0018, 0.7448, 0.9509], ["N", 0.4062, 0.6182, 0.7113], ["N", 0.3977, 0.8305, 0.8783], ["O", 0.1288, 0.5806, 0.5818], ["O", 0.1536, 0.5687, 0.6748], ["O", 0.957, 0.2194, 0.5404], ["Al", 0.1632, 0.4107, 0.7625], ["O", 0.3927, 0.7194, 0.5534], ["O", 0.1944, 0.7815, 0.5776], ["N", 0.2879, 0.3791, 0.7236], ["O", 0.0049, 0.8852, 0.595], ["N", 0.1554, 0.5584, 0.7757], ["O", 0.7436, 0.0602, 0.8366], ["O", 0.8041, 0.2871, 0.7306], ["O", 0.6562, 0.9361, 0.8998], ["N", 0.3732, 0.5609, 0.8923], ["Ti", 0.5777, 0.4321, 0.8037], ["N", 0.5426, 0.891, 0.5808], ["Al", 0.3002, 0.8232, 0.5306], ["O", 0.1175, 0.1205, 0.9848], ["Al", 0.4174, 0.2068, 0.8879], ["O", 0.471, 0.8122, 0.6542], ["Al", 0.6927, 0.8001, 0.8819], ["N", 0.8005, 0.889, 0.7487], ["O", 0.7758, 0.9712, 0.5711], ["Al", 0.0946, 0.1515, 0.5287], ["O", 0.583, 0.5608, 0.4921], ["O", 0.4169, 0.1805, 0.8265], ["Ti", 0.8404, 0.972, 0.6349], ["N", 0.2093, 0.7101, 0.8344], ["N", 0.6498, 0.6835, 0.5837], ["O", 0.9409, 0.9551, 0.6794], ["O", 0.9851, 0.3961, 0.5888], ["O", 0.591, 0.6846, 0.8865], ["O", 0.1918, 0.263, 0.5124], ["N", 0.5865, 0.1838, 0.8792], ["Ti", 0.8945, 0.526, 0.5822], ["Ti", 0.4516, 0.3197, 0.6966], ["N", 0.6325, 0.1386, 0.9638], ["O", 0.3842, 0.6236, 0.6191], ["O", 0.0974, 0.9629, 0.7332], ["O", 0.9651, 0.3079, 0.9665], ["Al", 0.1096, 0.8352, 0.9279], ["Al", 0.8143, 0.5797, 0.7485], ["Ti", 0.5798, 0.9518, 0.6461], ["Ti", 0.158, 0.9442, 0.5936], ["Ti", 0.025, 0.7262, 0.5878], ["Al", 0.1685, 0.3564, 0.8608], ["O", 0.3161, 0.9602, 0.56], ["O", 0.9313, 0.5094, 0.9168], ["O", 0.5189, 0.0429, 0.5107], ["O", 0.4224, 0.4057, 0.7977], ["Al", 0.4791, 0.7474, 0.6009], ["N", 0.4771, 0.3146, 0.9343], ["Ti", 0.1207, 0.8583, 0.8349], ["N", 0.7166, 0.2317, 0.5892], ["Ti", 0.3505, 0.2665, 0.7868], ["Ti", 0.4625, 0.0254, 0.5636], ["O", 0.2995, 0.3158, 0.8858]]}, "definitions": "The barrier for holes is the channel's valence edge less the insulator's, and that for electrons is the insulator's conduction edge less the channel's. By our own rule, the glass's valence edge passes over one filled level for every 20 anions, which in oxides usually puts it 0.2 to 0.7 eV under the highest, and with nitrogen can put it further. Its conduction edge passes over up to as many empty levels that are spread over fewer than ten atoms.", "notes_on_the_results": {"caveats": ["The channel has next to no gap in this calculation, and any that the real one has would lower the barrier for electrons."], "why_null": "Most of this design's stacks have no gap, so charge can cross their interfaces and pin the line-up. The mean barriers are left null, as are those of each stack with no gap."}, "run_times": ["r²SCAN and HSE06 on the channel's crystal in our DFT code (8 atoms): 55 s on 16 vCPUs (Intel Xeon).", "melt, quench and vibrations of the glass with PET-MAD, 6 runs (116 atoms): 3,328 to 3,561 s each on 4 vCPUs (AMD EPYC).", "r²SCAN relaxation of the glass in our DFT code, 6 runs (116 atoms): 139 to 421 s each on 16 vCPUs (AMD EPYC, Intel Xeon).", "levels of the glass in our DFT code, once with HSE06 and twice with dielectric-dependent PBE0, 6 runs (116 atoms): 267 to 682 s each on 16 vCPUs (AMD EPYC, Intel Xeon).", "melt and quench of the insulator on the channel with PET-MAD, 10 runs (253 atoms): 645 to 1,975 s each on 16 vCPUs (AMD EPYC, Intel Xeon).", "r²SCAN relaxation of the stack in our DFT code, 10 runs (253 atoms): 251 to 527 s each on 16 vCPUs (AMD EPYC, Intel Xeon)."]}